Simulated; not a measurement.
{"formula": "Mg2PtAl3", "space_group": "P6_3/mmc", "property": "relaxed structure and formation energy", "method": {"name": "r²SCAN", "program": "dft", "known_error": "On alloys and other crystals with few anions or none in our tests, it missed measured formation enthalpies by 0.05 eV per atom and volumes by 1.5% on average. Its competing phases and elements may have used one too. Put on one zero, their energies agreed within 0.13 meV per atom in nine of ten, but about one magnetic run in fifty ended in another state."}, "notes": ["A learned potential took the relaxation's first steps, and DFT finished it. No distortion of lower symmetry was looked for, except any that an order of spins or orbitals brings, so the crystal may be unstable against one.", "The values with spin–orbit coupling rest on a further run, with no atom moved. All the others leave it out.", "The hull is built from a list of measured and predicted phases of these elements, in the same method. Most of those were relaxed by a learned potential and then loosely by DFT, which in a few left the potential's cell as it was.", "In our tests the cohesive energies of 22 transition metals missed by 0.4 eV per atom on average, and a compound carries its elements' errors in proportion.", "The states at the Fermi level are averaged over about 0.1 eV.", "The formation energy is relative to hcp Mg, fcc Pt and fcc Al.", "Our list of phases has no other structure of this formula, so none was compared."], "values": {"formation_energy_eV_per_atom": -0.542, "energy_above_hull_meV_per_atom": 0, "cohesive_energy_eV_per_atom": 3.86, "band_gap_eV": 0.0, "states_at_fermi_level_per_eV_per_atom": 0.27, "unenhanced_sommerfeld_coefficient_mJ_per_K2_per_mol_of_atoms": 0.63, "density_g_per_cm3": 5.31, "volume_Å3_per_atom": 16.91, "magnetic_order": "none", "formation_energy_with_spin_orbit_eV_per_atom": -0.537, "band_gap_with_spin_orbit_eV": 0.0, "states_at_fermi_level_with_spin_orbit_per_eV_per_atom": 0.27, "dimensions_of_bonding": 3, "is_polar": false, "nearest_neighbours_Å": {"Pt–Al": 2.6, "Mg–Al": 3.04}, "neighbours": {"Mg": "9 Al (3 at 3.04 and 6 at 3.07 Å), 3 Pt at 3.09 Å and 4 Mg (1 at 3.16 and 3 at 3.22 Å)", "Pt": "6 Al at 2.60 Å and 6 Mg at 3.09 Å [icosahedron]", "Al": "2 Pt at 2.60 Å, 4 Al (2 at 2.62 and 2 at 2.65 Å) and 6 Mg (2 at 3.04 and 4 at 3.07 Å) [icosahedron]"}, "lowest_mixture_of_other_formulas": [{"formula": "MgPtAl2", "space_group": "Cmcm", "share_of_atoms": 0.452, "formation_energy_eV_per_atom": -0.768, "structure_is_from": "Alexandria"}, {"formula": "Mg3Al2", "space_group": "P4_132", "share_of_atoms": 0.327, "formation_energy_eV_per_atom": -0.018, "structure_is_from": "OQMD"}, {"formula": "Mg4Pt9Al24", "space_group": "P-1", "share_of_atoms": 0.22, "formation_energy_eV_per_atom": -0.744, "structure_is_by_analogy": true}], "energy_above_that_mixture_meV_per_atom": -25}, "structure": {"cell": {"a": 5.271, "c": 8.432}, "sites": [["Mg", "4f", "1/3", "2/3", 0.0626], ["Pt", "2a", 0, 0, 0], ["Al", "6h", 0.8327, 0.6654, 0.25]], "relaxed_in": "r²SCAN", "before_relaxation": {"source": "a calculated one from the Alexandria database", "space_group": "P6_3/mmc", "cell": {"a": 5.312, "c": 8.477}, "sites": [["Mg", "4f", "1/3", "2/3", 0.0645], ["Pt", "2a", 0, 0, 0], ["Al", "6h", 0.8324, 0.6648, 0.25]]}}, "notes_on_the_results": {"notes": ["The relaxed crystal is itself among the listed phases, one from Alexandria.", "No moments survive from a start with parallel spins."]}, "run_times": {"relaxation_and_ground_state": ["The learned potential PET-MAD, first guess at the structure, which DFT may not use (12 atoms): 10 s on 4 vCPUs (AMD EPYC).", "r²SCAN single point, 4 runs (12 atoms): from 7 s (245 k-points, light settings) to 16 s (600 k-points) on 4 vCPUs (AMD EPYC), summing to 48 s.", "r²SCAN relaxation, 2 runs (12 atoms): 9 s (245 k-points, 5 steps) and 10 s (600 k-points, 4 steps) on 16 vCPUs (AMD EPYC).", "r²SCAN single point with band energies (12 atoms, 320 k-points, bands at 125 k-points): 10 s on 16 vCPUs (AMD EPYC).", "r²SCAN single point with density of states (12 atoms, 144 k-points, 1,152-point k-mesh for the density of states): 13 s on 4 vCPUs (AMD EPYC).", "r²SCAN+SOC single point with density of states (12 atoms, 144 k-points, 1,152-point k-mesh for the density of states): 18 s on 16 vCPUs (AMD EPYC).", "Together these used 17 vCPU-minutes."]}}